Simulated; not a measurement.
{"formula": "KYbSiS4", "space_group": "P2_1", "property": "a calculation that gave no result", "of": "the band gap in LAK, TASK, mTASK or HLE17, semilocal stand-ins for a hybrid", "method": {"name": "a meta-GGA made for gaps, starting from the crystal as relaxed in r²SCAN", "program": "VASP 6.6.1", "settings": {"functional": "HLE17"}, "in_general": "Each meta-GGA is self-consistent on the ground state's structure and magnetic order, without spin–orbit coupling. Against measured gaps, our mean signed errors for s–p semiconductors and for insulators over 4.5 eV were: TASK +0.1 and −0.5 eV, mTASK +0.4 and +0.5, LAK −0.2 and −2.4, HLE17 −0.3 and −1.7, and r²SCAN −0.6 and −2.5. All were low for oxides with empty d shells, and TASK averaged −0.7 in oxides and fluorides. VASP gives the levels, and our own scripts find the band edges. Any check in GPAW calls Libxc through a wrapper of our own for LAK and HLE17, and makes some of its PAW files afresh."}, "notes": ["Its times may leave out other runs that it had begun."], "structure": {"cell": {"a": 6.398, "b": 6.619, "c": 8.54, "beta": 107.35}, "sites": [["K", "2a", 0.2347, 0, 0.4359], ["Yb", "2a", 0.2658, 0.97, 0.947], ["Si", "2a", 0.2797, 0.5182, 0.1737], ["S", "2a", 0.0735, 0.5758, 0.9329], ["S", "2a", 0.0827, 0.5195, 0.3313], ["S", "2a", 0.4779, 0.2479, 0.7804], ["S", "2a", 0.4717, 0.2515, 0.1973]], "relaxed_in": "r²SCAN", "starting_structure": "a measured one from the Crystallography Open Database"}, "notes_on_the_results": {"notes": ["It was stopped before it finished."]}, "run_times": {"this_calculation": ["VASP, HLE17 ground state and band-edge search, including its r²SCAN start, unfinished (28 atoms, 36 k-points, spin-polarised): 13 h on 16 vCPUs (AMD EPYC)."]}}